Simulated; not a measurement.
{"formula": "RbAg2NbCl8", "space_group": "P-1", "property": "effective masses", "method": {"name": "r²SCAN+rVV10 without spin–orbit coupling or phonons, as the bare bands' conductivity masses, averaged over each edge's carriers at 300 K", "program": "The DFT code and BoltzTraP2 26.3.1"}, "notes": ["A carrier's mass is the harmonic mean over directions.", "The distance to the next band is the least at one k-point, among the states within 0.1 eV of the edge.", "Coordinates of k are in the reciprocal axes of the conventional cell.", "The remaining notes are on the crystal's structure and ground state.", "r²SCAN+rVV10 puts Cu's and Ag's filled d levels too high, so such a compound's gap is typically 1 to 2 eV too narrow, and can close."], "caution": "Some of these results are doubtful; see the notes after them.", "values": {"electron_mass_mₑ": 1.5, "electron_masses_by_direction_mₑ": {"at 5° from the normal to the bc plane": 0.81, "at 17° from c": 1.7, "at 19° from the normal to the ac plane": 5.8}, "electron_density_of_states_mass_mₑ": 1.5, "effective_density_of_conduction_states_at_300_K_per_cm3": 4.8e+19, "conduction_bottom_at": "zone-boundary point k = (0.5, 0, 0.5)", "distance_to_the_next_conduction_band_eV": 0.21, "hole_mass_mₑ": 1.9, "hole_masses_by_direction_mₑ": {"at 22° from [1−1−1]": 0.84, "at 2° from [11−1]": 3.6, "at 22° from [1−11]": 9.3}, "hole_density_of_states_mass_mₑ": 2.3, "effective_density_of_valence_states_at_300_K_per_cm3": 8.6e+19, "valence_top_at": "zone-boundary point k = (0.5, 0, 0.5)", "distance_to_the_next_valence_band_eV": 0.68}, "structure": {"cell": {"a": 6.192, "b": 6.732, "c": 8.345, "alpha": 72.11, "beta": 82.76, "gamma": 84.07}, "sites": [["Rb", "1a", 0, 0, 0], ["Ag", "2i", 0.489, 0.4939, 0.8048], ["Nb", "1g", 0, 0.5, 0.5], ["Cl", "2i", 0.0448, 0.5149, 0.7775], ["Cl", "2i", 0.1637, 0.8197, 0.3833], ["Cl", "2i", 0.3426, 0.3079, 0.4932], ["Cl", "2i", 0.5053, 0.7999, 0.9263]], "relaxed_in": "r²SCAN+rVV10", "starting_structure": "a calculated one from the Alexandria database"}, "ground_state": {"method": "r²SCAN+rVV10", "program": "dft", "energy_above_hull_meV_per_atom": 90, "magnetic_order": "none"}, "notes_on_the_results": {"notes": ["The gap of these bands, 0.40 eV, is well under HSE06's with spin–orbit coupling, 1.03, so their edges may be other states than the real ones, or have other shapes.", "The remaining notes are on the crystal's structure and ground state.", "The crystal's relaxation moved far from the starting structure."], "on_the_method": {"known_error": "These bands' gap is far from HSE06's, which our tests don't cover, and a light band's mass can then be off by a factor of two or more."}}, "run_times": {"this_property": ["r²SCAN+rVV10 single point with band energies, 5 runs (12 atoms, 75 k-points): from 16 s (bands at 86 k-points) to 49 s (bands at 320 k-points) on 16 vCPUs (Intel Xeon), summing to 2.4 min.", "BoltzTraP2, band interpolation and Boltzmann transport (12 atoms, 4 bands, 600 irreducible k-points): 6 s on 4 vCPUs (Intel Xeon).", "Together these used 39 vCPU-minutes."]}}